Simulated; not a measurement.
{"formula": "CaCoC2", "space_group": "Cc", "property": "magnetic ground state among collinear orders", "method": {"name": "r²SCAN", "program": "dft", "known_error": "On metals of V to Ni other than oxides and halides in our tests, it told rightly whether a magnet has a net moment or is an antiferromagnet in 82 of 96, made strong magnets' net moments 14% too large on average, and gave moments to 13 of 22 that have no magnetic order. Its competing phases and elements may have used any of our builds. Put on one zero, their energies agreed within 0.13 meV per atom in nine of ten, but about one magnetic run in fifty ended in another state."}, "notes": ["The moments are spins alone, and a site's is that within a sphere whose radius is about 0.4 of its atom's shortest bond.", "r²SCAN puts the magnetic metals Cr, Fe and Co too low in energy beside many of their compounds, so one that has been made can seem unstable, most of all where that element is among its competing phases.", "In our tests r²SCAN made most magnetic metals' net moments too large, a few by over half. A weak moment can be several times too large, and even a large one may not be real."], "caution": "Some of these results are doubtful; see the notes after them.", "structure": {"cell": {"a": 5.354, "b": 5.253, "c": 7.259, "beta": 101.52}, "sites": [["Ca", "4a", 0, 0.0698, 0], ["Co", "4a", 0.0469, 0.4401, 0.6942], ["C", "4a", 0.3165, 0.1861, 0.7747], ["C", "4a", 0.462, 0.0778, 0.9284]], "relaxed_in": "r²SCAN", "starting_structure": "a calculated one from the Alexandria database"}, "values": {"magnetic_order": "ferromagnetic", "kind_of_order_is_decided_in_this_method": true, "net_moment_μB_per_formula_unit": 1.0, "magnetisation_T": 0.23, "site_moments_μB": {"Co": 1.03}, "spin_polarisation_at_fermi_level_percent": -98, "whole_band_gap_of_the_insulating_spin_eV": 0.48, "list_of_orders": [{"order": "parallel spins", "energy_meV_per_magnetic_atom": 0}, {"order": "spins opposed in none of the Co–Co pairs at 3.68 Å, half of the other Co–Co pairs at 3.75 Å and all of the Co–Co pairs at 5.25 Å", "energy_meV_per_magnetic_atom": 14.6}, {"order": "spins opposed in none of the Co–Co pairs at 3.68 Å, half of the other Co–Co pairs at 3.75 Å and none of the Co–Co pairs at 5.25 Å", "energy_meV_per_magnetic_atom": 22}, {"order": "spins opposed in all of the Co–Co pairs at 3.68 Å, all of the other Co–Co pairs at 3.75 Å and none of the Co–Co pairs at 5.25 Å", "energy_meV_per_magnetic_atom": 39}]}, "ground_state": {"method": "r²SCAN", "program": "dft", "energy_above_hull_meV_per_atom": 62}, "notes_on_the_results": {"notes": ["By their coarse meshes of k-points, the list's energies can be several meV off.", "The polarisation is averaged over about 0.1 eV, and is negative since it favours the minority spin.", "Another structure of this formula, one from OQMD in space group Amm2, lies 5 meV per atom below the crystal.", "This is the lowest state found from 12 collinear starts. The list's distances and energies, per Co, are from rougher runs with fewer k-points, on the structure relaxed from parallel spins. The list leaves out further states, from +31 up.", "It is a half-metal, with its gap in the majority spin."]}}